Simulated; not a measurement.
{"formula": "Na6SnO5", "space_group": "I4mm", "property": "Bader charges", "method": {"name": "r²SCAN, with Bader's analysis of the density", "program": "our DFT code", "known_error": "In our tests on over 100 crystals, our DFT code's and VASP's mean charges of an element differed by 0.01 e in the median, and by about 0.3 e at most, in perchlorates, where our DFT code's match a calculation with all the electrons."}, "notes": ["A Bader charge is not an oxidation state: in a salt it's usually smaller, and in an alloy it also counts how the atoms share the space.", "Our own script averages the atoms' charges, and gives any maximum of the density on a bond between two like atoms of a non-metal or metalloid to those atoms.", "The values leave out spin–orbit coupling.", "The remaining notes are on the crystal's structure and ground state.", "The gap of an oxide of Zn, Cd, In or tetravalent Sn in r²SCAN is often half the real one."], "values": {"mean_charges_e": {"Na": 0.84, "Sn": 2.36, "O": -1.48}, "mean_basin_volumes_Å3": {"Na": 8.6, "Sn": 12.2, "O": 18.6}}, "structure": {"cell": {"a": 7.58, "c": 5.452}, "sites": [["Na", "4b", 0, 0.5, 0], ["Na", "8c", 0.1988, 0.1988, 0.1088], ["Sn", "2a", 0, 0, 0.6665], ["O", "2a", 0, 0, 0.2992], ["O", "8d", 0.2648, 0, 0.7621]], "relaxed_in": "r²SCAN", "starting_structure": "a calculated one, made by putting other elements into a structure from the Materials Project or the Crystallography Open Database and relaxing it with the learned potential PET-OMat"}, "ground_state": {"method": "r²SCAN", "program": "our DFT code", "energy_above_hull_meV_per_atom": 10, "magnetic_order": "none"}, "run_times": {"this_property": ["Our DFT code, r²SCAN single point with Bader charges (12 atoms, 256 k-points): 21 s on 4 vCPUs (Intel Xeon)."]}}